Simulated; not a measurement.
{"title": "Selective deposition: HfCl₄ [hafnium tetrachloride] on a layer of the inhibitor IiPr [1,3-diisopropylimidazol-2-ylidene] on amorphous SiO₂ with 4.1 OH per nm²", "layer": {"each_molecule_binds_by": "IiPr + H* → C₉H₁₇N₂*", "molecules_in_the_full_cell": 1, "molecules_per_nm2": 0.7, "note": "The layer is taken as given here, whether or not it would form and last at a process's temperature."}, "notation": "A star marks what is bound to the surface, and an inhibitor's group is written as its formula in square brackets.", "series": [{"series": "Selective deposition: HfCl₄ [hafnium tetrachloride] on a layer of IiPr [1,3-diisopropylimidazol-2-ylidene] on each surface", "what_changes": "the surface"}, {"series": "Selective deposition: each precursor on a layer of IiPr [1,3-diisopropylimidazol-2-ylidene] on amorphous SiO₂ with 4.1 OH per nm²", "what_changes": "the precursor"}, {"series": "Selective deposition: HfCl₄ [hafnium tetrachloride] on a layer of each inhibitor on amorphous SiO₂ with 4.1 OH per nm²", "what_changes": "the inhibitor"}], "method": {"slab": "The slab was cut from a glass that the learned potential PET-MAD-S 1.6 quenched from the melt, and that r²SCAN+rVV10 relaxed to zero stress. Its lower part is held, and the cut bonds there are capped with H or OH. That potential chose which silanols to condense, and annealed the top, and r²SCAN+rVV10 then chose among several forms. Learned potentials proposed the layer's packing. For this record DFT relaxed all but the 34 held atoms of the slab's 128 (Si₂₉C₉H₂₈N₂O₆₀), in a periodic cell of 12.05 by 12.04 Å at 91° (1.45 nm²) that is 27.5 Å high.", "dft": "Plane-wave PAW DFT, with a cutoff of 540 eV (around which the plane waves fade out), the Γ point alone, Gaussian smearing of 0.01 eV and a dipole correction. Each gas is one molecule in a box, at the same cutoff. Structures were converged on r²SCAN+rVV10's own forces, to 0.05 eV/Å, or at worst 0.1, unless a doubt says otherwise, by our optimiser, in which a learned potential only chooses the next point. Each energy is then a single point with a search for lower electronic states, magnetic ones included. The values in HSE06-D3(BJ), optB88-vdW, rev-vdW-DF2 and ωB97M-V are such single points on r²SCAN+rVV10's structures, and not those methods' own minima or saddles.", "search": "The structures were proposed by the potential PET-MAD (PET-MAD-S 1.6, learned from r²SCAN without spin), with D3(BJ) added. For binding, the whole precursor was dropped on the layer from up to 32 starts, and the lowest were briefly annealed with the layer. A reaction's own start counts as bound too, unless the potential's way in to it has a hump that would hinder it. A lower start behind such a hump is noted, or listed as a reaction if it binds by over 1.8 eV. Each search's energies count from the lowest, in DFT, of a few forms of the layer alone, among them any lower one that it had itself made. These reactions were searched, unless a note says otherwise: the sort that is fastest on the clean face and up to two others, at the roomiest places that the layer leaves, and the likeliest of a few sorts of attack on the inhibitor. For each, the precursor was lowered into the layer from up to 32 starts, held with its bonds half made, and annealed. The lowest structures were climbed to saddles, or scanned along those bonds. Where the top was low, the precursor was also drawn back out by stages, to look for a higher point on its way in. DFT then converged the best path's top and its products, but didn't follow the path between them. A saddle has a negative curvature in DFT along the reacting bonds, and may have soft unstable motions besides. Where none was reached, the top is a structure that springs held, without the springs' energy, which can lie above or below the true saddle. Where the way in has a top too, the values are for the one whose free energy at 500 K is estimated to be higher, and each rate takes whichever is higher by its own method and temperature. A second learned potential also annealed some of the best structures, and its structure is used where DFT found that clearly lower. A lower pose or path, or another reaction altogether, may exist.", "states": "All of these are r²SCAN+rVV10's, unless a key names another method. An atom's number is its place in the cell, and a bonded neighbour is any atom within about 1.3 times the sum of the covalent radii, which at a saddle can be a mere contact. Energies count from the surface before the step, with any arriving gas far away. A slab's gap and edges are those of the whole thin slab at its k-points, surface states and underside included, so they aren't the material's own. The dipole is the whole cell's, and is positive where its positive end is on top. The room above a site is the mean distance to the inhibitors' nearest heavy atom from points 1.5, 3 and 4.5 Å above it, each counted up to 6 Å. Positions are those of the precursor and the atoms that hold it, with the vacuum along +z.", "rates": "Rates are by transition-state theory, from each named method's energies on r²SCAN+rVV10's structures, with a value for each temperature. The spread is the range of the methods' logarithms. rev-vdW-DF2 and optB88-vdW are close kin, so their agreement shows little. Gases are ideal, with their translation, rigid rotation, symmetry number and spin. Vibrations from the clean face are r²SCAN+rVV10's harmonic ones for the same sort of state without the inhibitor, so they leave out any entropy that crowding takes. Estimated vibrations come from a rule of ours, which turns a gas's rigid motions into soft vibrations and is fitted to calculated ones, so their prefactors are only typical ones. On 919 calculated states, most of them outside that fit, it misses the free energy's thermal part by 12% on average (about 13-fold in a rate at 280 °C), and by far more with bulky ligands, so it's shifted to match a like calculated state where there is one. Every site is taken to cover 0.2 nm², to match the calculated one, to ignore its neighbours and to trap each molecule that strikes it while it's empty. Desorption follows from that by detailed balance. “At once” marks a constant over kT/h, about 10¹³ s⁻¹, where this theory fails and no spread is given. A reaction's rate is how fast an unreacted site is converted for good, if that were its only reaction. A product can fall back until its by-product leaves, or until a further step uses it up, which is assumed to take a second. Only the time that a site spends unreacted is counted, so a rate can exceed that step's. The rate includes the wait for a molecule, so it can't exceed the collisions, and methods that all reach that limit may still differ on the barrier. Tunnelling, other conformers and a weakly bound molecule's free gliding are left out, so the spread isn't the whole error. These are single steps on an ideal face, and not rates of growth."}, "known_errors": ["This method's transition states missed our check against measurements: r²SCAN+rVV10 put 18 of 19, mostly of small molecules on silicon and metals, lower against the gas than experiments do, and was off by 0.38 eV on average (76% of their mean size, or 3.7 decades in a rate at 250 °C), and rev-vdW-DF2 by 0.30 eV (59%). A second check judged r²SCAN+rVV10's mean errors by pass marks that we fixed beforehand. Its measurements are mostly of small molecules, and its desorptions mostly of weakly bound ones, near 200 K. The 55 free-energy barriers to desorption from metals were 22% off, mostly too high, which passes, but is no better than guessing one value for all (rev-vdW-DF2 was 30% off, mostly too low, and misses). Without Au and Ag r²SCAN+rVV10's error is 32%, which would miss. The 31 on bare oxides and graphite were 18% off, which passes (rev-vdW-DF2 was 29% off, and misses). The 20 prefactors of desorption were 1.5 decades off, mostly too high, which only just passes, but is no better than guessing one value for all. The 16 free-energy barriers to a first reaction on metals were 26% off, mostly too low, which misses (rev-vdW-DF2 was 26% off, mostly too low, and misses). The 14 free-energy barriers to a layer's decomposition on metals were 51% off, mostly too high, which misses, and is no better than guessing one value for all (rev-vdW-DF2 was 50% off, and misses). The worst was four times too high, in a perfect layer that left its fragments no free site, and 3 more layers gave no value. The 10 chances that a precursor reacts at a collision were 4.2 decades off, too high in 8, which misses, and is no better than guessing one value for all (rev-vdW-DF2 was 4.0 decades off, too high in 8, and misses). About half of those references are our estimates from the dose that saturates a face, whereas the calculation is for its best site. The 12 chances that H₂ or CH₄ reacts at a collision with a metal were 1.6 decades off, too high in 12, which passes (rev-vdW-DF2 was 1.0 decades off, too high in 10, and passes). The 43 full layers' densities were 27% off, which misses. On metals the outcome was right for 42 of 43 molecules that react on heating, and 18 of 27 that leave whole, which misses. Another 5 of its slowest cases hadn't ended. No rate was checked for a precursor of Mo, Ru or Hf, on a native oxide, or for any precursor on a layer.", "The layer is one packing in a small periodic cell, on an ideal slab, and a missing molecule repeats in every cell. A real layer has a range of gaps, and boundaries and dirt, and can spread aside to make room. A co-reactant can also change it, as by hydrolysing a silane's remaining ligands. So these numbers don't say whether a real film grows. No barrier in a layer has been checked against a measurement.", "Forty cases on layers were searched again, from another seed and with twice the effort. In r²SCAN+rVV10, 76 bound states moved by 0.06 eV on average (5% of the binding), and three were lower by 0.2 to 0.9 eV. 126 reactions' tops moved by 0.15 eV (13% of their mean distance from the gas's level): 12 were lower by 0.2 to 1.3 eV, and 14 higher by 0.2 to 1.0. So the fastest rate at 250 °C moved over a hundredfold on 17 of 75 faces. Both searches share their potentials and their rules for sites, and can miss the same path.", "Outside the rates, energies are electronic ones, extrapolated to no smearing, with no zero-point, thermal or entropy terms and no spin–orbit coupling. They hold for this slab and coverage, and the slab's size wasn't varied for this case.", "These are calculated steps on ideal slabs, and no forecast of whether or where a film grows, even where the methods agree. A rule that we built on such steps called 22 of 50 published cases of selective deposition rightly (44%), where always saying “no selectivity” gets 25.", "The SiO₂ slab isn't in its lowest form. The values here count from the slab as it was prepared, unless they say otherwise."], "doubts": ["This is one patch of 1.5 nm² of one glass, whose sites differ from each other and from other patches'. It has strained small rings, and hollows about 5 Å deep."], "on_the_full_layer": {"the_layer_alone": {"room_above_the_roomiest_site_Å": 6.0, "gap_eV": {"r²SCAN+rVV10": 4.85, "HSE06-D3(BJ)": 6.14}, "band_edges_from_the_vacuum_eV": {"r²SCAN+rVV10": {"highest_filled": -6.34, "lowest_empty": -1.49}, "HSE06-D3(BJ)": {"highest_filled": -7.2, "lowest_empty": -1.06}}, "dipole_e_Å": 0.16}, "binding": {"doubts": ["Some of these results are doubtful; see the notes after them."], "value": {"quantity": "adsorption energy of the whole precursor, which is negative where it binds", "eV": {"r²SCAN+rVV10": -2.53, "HSE06-D3(BJ)": -2.53, "optB88-vdW": -2.37, "rev-vdW-DF2": -2.12, "ωB97M-V": -2.69}, "agreement": "The slab's 5 methods with dispersion agree on the sign, and span 0.57 eV, or 23% of r²SCAN+rVV10's value."}, "held_by": "bonding of its Hf to the face's O and hydrogen bonding of its Cl to the face's H", "shortest_distances_Å": {"its Cl to the face's H": 1.97, "its Hf to the face's O": 1.99}, "height_of_its_Hf_above_the_undisturbed_layer's_highest_heavy_atom_Å": -0.8, "bader_charge_of_the_bound_molecule_e": -0.14, "changes_among_the_surface's_own_bonds": "O98–H99 parted", "notes_on_the_results": {"doubts": ["A proton of the surface has already moved in the bound state, from which no path was searched, so a barrier from it is an upper limit, and a rate that waits on it a lower one."]}}, "reactions": [{"sort": "exchange of its Cl with the face's O–H", "equation": "O–H* + HfCl₄ → O–HfCl₃* + HCl", "outcome": "DFT converged a saddle, which in the learned potential leads from the whole precursor to the products. On the way in between the inhibitors, the potential found no hump that lay above both its own top of the reaction and a level 1.1 eV under the gas.", "values": [{"quantity": "energy of the saddle, from the layer and the gas apart", "eV": {"r²SCAN+rVV10": -1.35, "HSE06-D3(BJ)": -1.3, "optB88-vdW": -1.28, "rev-vdW-DF2": -1.04, "ωB97M-V": -1.44}, "agreement": "The slab's 5 methods with dispersion agree on the sign, and span 0.40 eV, or 30% of r²SCAN+rVV10's value."}, {"quantity": "barrier, from the bound precursor to the saddle", "eV": {"r²SCAN+rVV10": 1.18, "HSE06-D3(BJ)": 1.22, "optB88-vdW": 1.08, "rev-vdW-DF2": 1.08, "ωB97M-V": 1.24}, "agreement": "The slab's 5 methods with dispersion span 0.16 eV, or 14% of r²SCAN+rVV10's value."}, {"quantity": "that top less the same reaction's on the clean face, each from its own reactants apart, in its own cell and at its own best site, which needn't be the same one", "eV": {"r²SCAN+rVV10": -0.62, "HSE06-D3(BJ)": -0.57, "optB88-vdW": -0.59, "rev-vdW-DF2": -0.58, "ωB97M-V": -0.73}, "agreement": "The slab's 5 methods with dispersion agree on the sign, and span 0.16 eV, or 26% of r²SCAN+rVV10's value."}, {"quantity": "reaction energy with all the products on the surface, from the layer and the gas apart", "eV": {"r²SCAN+rVV10": -2.2, "HSE06-D3(BJ)": -2.31, "optB88-vdW": -2.19, "rev-vdW-DF2": -1.92, "ωB97M-V": -2.34}, "agreement": "The slab's 5 methods with dispersion agree on the sign, and span 0.42 eV, or 19% of r²SCAN+rVV10's value."}, {"quantity": "reaction energy with its last product in the gas, from the layer and the gas apart", "eV": {"r²SCAN+rVV10": -1.82, "HSE06-D3(BJ)": -1.91, "optB88-vdW": -1.78, "rev-vdW-DF2": -1.57, "ωB97M-V": -2.01}, "agreement": "The slab's 5 methods with dispersion agree on the sign, and span 0.44 eV, or 24% of r²SCAN+rVV10's value."}], "states": [{"state": "the reaction's top", "energy_eV": -1.35, "lengths_Å": {"H99–Cl131": 1.38, "Hf129–O98": 2.07, "O98–H99": 1.54, "Hf129–Cl131": 3.0}, "height_of_its_Hf_above_the_undisturbed_layer's_highest_heavy_atom_Å": -0.9, "bonded_neighbours_Å": {"O98": "Si74 1.60, Hf129 2.07", "H99": "Cl131 1.38", "Hf129": "O96 2.00, O98 2.07, Cl130 2.34, Cl132 2.41, Cl133 2.41, Cl131 3.00", "Cl131": "H99 1.38, Hf129 3.00"}, "bader_charges_e": {"O98": -1.5, "H99": 0.44, "Hf129": 2.59, "Cl131": -0.48}, "gap_eV": {"r²SCAN+rVV10": 4.8, "HSE06-D3(BJ)": 5.69}, "dipole_e_Å": -0.76}, {"state": "the products on the surface", "energy_eV": -2.2, "lengths_Å": {"H99–Cl131": 1.31, "Hf129–O98": 1.98, "O98–H99": 5.51, "Hf129–Cl131": 7.09}, "height_of_its_Hf_above_the_undisturbed_layer's_highest_heavy_atom_Å": -1.1, "bonded_neighbours_Å": {"O98": "Si74 1.58, Hf129 1.98", "H99": "Cl131 1.31", "Hf129": "O96 1.94, O98 1.98, Cl130 2.36, Cl132 2.43, Cl133 2.47", "Cl131": "H99 1.31"}, "bader_charges_e": {"O98": -1.52, "H99": 0.4, "Hf129": 2.59, "Cl131": -0.43}, "gap_eV": {"r²SCAN+rVV10": 5.22, "HSE06-D3(BJ)": 6.09}, "dipole_e_Å": -0.66}, {"state": "the surface without what leaves", "energy_eV": -1.82, "lengths_Å": {"Hf129–O98": 1.98}, "height_of_its_Hf_above_the_undisturbed_layer's_highest_heavy_atom_Å": -1.2, "bonded_neighbours_Å": {"O98": "Si74 1.58, Hf129 1.98", "Hf129": "O96 1.94, O98 1.98, Cl130 2.36, Cl132 2.42, Cl133 2.48"}, "bader_charges_e": {"O98": -1.52, "Hf129": 2.59}, "gap_eV": {"r²SCAN+rVV10": 5.17, "HSE06-D3(BJ)": 6.14}, "dipole_e_Å": -0.53}], "positions_Å": {"the reaction's top": "Si74 7.57 1.76 14.93; O96 7.99 5.10 15.68; O98 7.76 2.55 16.32; H99 9.20 2.31 16.81; Hf129 7.83 4.25 17.49; Cl130 5.71 5.09 18.03; Cl131 10.41 2.72 17.35; Cl132 7.80 2.84 19.44; Cl133 9.39 5.89 18.34"}}], "not_searched": ["No attack on the inhibitor was searched, since none of the usual sorts suits it and this precursor."], "rates": {"celsius": [150, 250, 350], "gas_pressure_Pa": 10, "log10_collisions_with_a_site_per_second": [4.2, 4.1, 4.1], "the_whole_molecule": {"vibrations": "estimated", "entropy_of_adsorption_J_per_mol_K_at_250_C_and_1_bar": -193, "desorption": {"log10_prefactor_per_second_at_250_C": 18.0, "arrhenius_activation_energy_eV_at_250_C": {"r²SCAN+rVV10": 2.53, "rev-vdW-DF2": 2.12, "optB88-vdW": 2.37, "HSE06-D3(BJ)": 2.53, "ωB97M-V": 2.69}, "log10_rate_constant_per_second": {"r²SCAN+rVV10": [-12.2, -6.4, -2.5], "rev-vdW-DF2": [-7.3, -2.5, 0.8], "optB88-vdW": [-10.3, -4.9, -1.2], "HSE06-D3(BJ)": [-12.2, -6.4, -2.5], "ωB97M-V": [-14.1, -8.0, -3.8], "spread": [6.8, 5.5, 4.6]}}, "log10_share_of_sites_taken_if_it_did_not_react": {"r²SCAN+rVV10": [0.0, 0.0, 0.0], "rev-vdW-DF2": [0.0, 0.0, 0.0], "optB88-vdW": [0.0, 0.0, 0.0], "HSE06-D3(BJ)": [0.0, 0.0, 0.0], "ωB97M-V": [0.0, 0.0, 0.0], "spread": [0.0, 0.0, 0.0]}}, "reactions": [{"equation": "O–H* + HfCl₄ → O–HfCl₃* + HCl", "vibrations": "from the clean face and estimated", "over_its_transition_state_from_the_bound_molecule": {"log10_prefactor_per_second_at_250_C": 13.1, "arrhenius_activation_energy_eV_at_250_C": {"r²SCAN+rVV10": 1.17, "rev-vdW-DF2": 1.07, "optB88-vdW": 1.08, "HSE06-D3(BJ)": 1.22, "ωB97M-V": 1.24}, "log10_rate_constant_per_second": {"r²SCAN+rVV10": [-0.8, 1.9, 3.7], "rev-vdW-DF2": [0.4, 2.8, 4.5], "optB88-vdW": [0.3, 2.7, 4.4], "HSE06-D3(BJ)": [-1.4, 1.4, 3.3], "ωB97M-V": [-1.6, 1.2, 3.1], "spread": [2.0, 1.6, 1.4]}}, "log10_reverse_rate_constant_per_second": {"r²SCAN+rVV10": [3.0, 4.8, 6.1], "rev-vdW-DF2": [2.6, 4.5, 5.8], "optB88-vdW": [2.3, 4.3, 5.6], "HSE06-D3(BJ)": [1.1, 3.3, 4.8], "ωB97M-V": [2.5, 4.4, 5.7], "spread": [1.9, 1.5, 1.3]}, "desorption_of_its_by_product": {"log10_prefactor_per_second_at_250_C": 15.6, "arrhenius_activation_energy_eV_at_250_C": {"r²SCAN+rVV10": 0.3, "rev-vdW-DF2": 0.27, "optB88-vdW": 0.33, "HSE06-D3(BJ)": 0.32}, "log10_rate_constant_per_second": {"r²SCAN+rVV10": [12.0, 12.7, "at once"], "rev-vdW-DF2": [12.3, 13.0, "at once"], "optB88-vdW": [11.6, 12.4, 12.9], "HSE06-D3(BJ)": [11.8, 12.5, 13.0], "ωB97M-V": [12.6, "at once", "at once"], "spread": [1.0, null, null]}}, "log10_chance_that_a_colliding_molecule_reacts_before_it_leaves": {"r²SCAN+rVV10": [0.0, 0.0, 0.0], "rev-vdW-DF2": [0.0, 0.0, 0.0], "optB88-vdW": [0.0, 0.0, 0.0], "HSE06-D3(BJ)": [0.0, 0.0, 0.0], "ωB97M-V": [0.0, 0.0, 0.0], "spread": [0.0, 0.0, 0.0]}, "log10_rate_per_site_per_second": {"r²SCAN+rVV10": [-0.8, 1.9, 3.5], "rev-vdW-DF2": [0.4, 2.8, 3.9], "optB88-vdW": [0.3, 2.7, 3.9], "HSE06-D3(BJ)": [-1.4, 1.4, 3.2], "ωB97M-V": [-1.6, 1.2, 3.1], "spread": [2.0, 1.6, 0.8]}}]}}, "run_times": ["annealing of the layer with the learned potential PET-MAD and D3(BJ) (128 atoms): 462 s on 16 vCPUs (AMD EPYC).", "search for the precursor's poses on the layer with the learned potential PET-MAD and D3(BJ) (133 atoms): 702 s on 16 vCPUs (Intel Xeon).", "search for the precursor's reaction in the layer with the learned potential PET-MAD and D3(BJ) (133 atoms): 2,408 s on 16 vCPUs (Intel Xeon).", "r²SCAN+rVV10 relaxation of a molecule in the DFT code, with the learned potential PET-MAD choosing the steps, 2 runs (2 to 5 atoms): 15 to 19 s each on 8 vCPUs (AMD EPYC).", "r²SCAN+rVV10 single point of a molecule in the DFT code, with a search for lower electronic states, 2 runs (2 to 5 atoms): 16 to 35 s each on 8 vCPUs (AMD EPYC).", "r²SCAN+rVV10 relaxation, with the learned potential PET-MAD choosing the steps, 5 runs (128 to 133 atoms): 55 to 165 s each on 16 vCPUs (AMD EPYC, Intel Xeon).", "anneals by molecular dynamics, and relaxations with a learned potential, and not DFT, 2 runs (133 atoms): 107 to 190 s each on one shared H100.", "r²SCAN+rVV10 single point, with a search for lower electronic states, 5 runs (128 to 133 atoms): 57 to 305 s each on 16 vCPUs (AMD EPYC, Intel Xeon).", "r²SCAN+rVV10 search for a saddle in the DFT code, with the learned potential PET-MAD choosing the steps, 2 runs (133 atoms): 91 to 190 s each on 16 vCPUs (Intel Xeon).", "rev-vdW-DF2 single point, with a search for lower electronic states (128 atoms): 59 s on 16 vCPUs (Intel Xeon).", "optB88-vdW single point, with a search for lower electronic states (128 atoms): 64 s on 16 vCPUs (AMD EPYC).", "HSE06-D3(BJ) single point, with a search for lower electronic states (128 atoms): 212 s on 16 vCPUs (AMD EPYC).", "ωB97M-V single point, with a search for lower electronic states (128 atoms): 501 s on 16 vCPUs (AMD EPYC).", "rev-vdW-DF2 single point of a molecule in the DFT code, with a search for lower electronic states, 2 runs (2 to 5 atoms): 15 to 25 s each on 8 vCPUs (AMD EPYC).", "optB88-vdW single point of a molecule in the DFT code, with a search for lower electronic states, 2 runs (2 to 5 atoms): 11 to 25 s each on 8 vCPUs (AMD EPYC).", "HSE06-D3(BJ) single point of a molecule in the DFT code, with a search for lower electronic states, 2 runs (2 to 5 atoms): 14 to 31 s each on 8 vCPUs (AMD EPYC).", "ωB97M-V single point of a molecule in the DFT code, with a search for lower electronic states, 2 runs (2 to 5 atoms): 35 to 54 s each on 8 vCPUs (AMD EPYC).", "rev-vdW-DF2 single points on 4 structures in the DFT code, with a search for lower electronic states (133 atoms): 753 s on 16 vCPUs (Intel Xeon).", "optB88-vdW single points on 4 structures in the DFT code, with a search for lower electronic states (133 atoms): 273 s on 16 vCPUs (AMD EPYC).", "HSE06-D3(BJ) single points on 4 structures in the DFT code, with a search for lower electronic states (133 atoms): 1,124 s on 16 vCPUs (AMD EPYC).", "ωB97M-V single points on 4 structures in the DFT code, with a search for lower electronic states (133 atoms): 2,289 s on 16 vCPUs (AMD EPYC)."]}